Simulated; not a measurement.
{"fragment": "CO", "formula": "CO", "face": "HfN(100)", "about": "Part of a network of reactions for the thermal atomic layer deposition of HfN on itself. The slab was cut from the crystal at rev-vdW-DF2's lattice (a = 4.529 Å), and is 6.9 Å thick, with its lowest 50% of atoms held and Hf and N outermost. In rev-vdW-DF2 it had the lowest surface energy of 6 endings with the film's own formula, of 6 low-index faces that aren't polar, each in its smallest cell. In rev-vdW-DF2's tests of this slab with Cl, CO and an adatom, a finer k-mesh than the energies' moved an energy of adsorption by up to 0.02 eV (1.1%), a wider cell (where the site was the same) by 0.01 eV (0.6%), and more held layers by 0.07 eV (3.0%), where the percentages are of those energies' mean size. Its low work function can bring the program's warning of density in the vacuum, but 7.5 Å more vacuum moved the energies of NH₃, NH₂ and Br by at most 0.001 eV (0.1% of their binding). Vibrations are taken on a rigid slab, so by the reduced mass the stretch of a bond to one of its N, other than H's, can be a quarter or more too low.", "method": "Plane-wave PAW DFT. rev-vdW-DF2 made the structures and vibrations, from starts that learned potentials proposed, and r²SCAN+rVV10, optB88-vdW and RPBE are single points on those structures. optB88-vdW is close kin to rev-vdW-DF2, so their agreement shows little, and RPBE has no dispersion, so it binds large fragments too weakly. A star marks what is adsorbed. Each fragment is alone in its cell on a clean face, where a film that grows is crowded and rough. Energies are electronic, with no zero-point energy unless they say so. The slab is Hf40N40, with its lowest 40 atoms held, in a cell of 1.03 nm² by 22.5 Å, with a dipole correction. Its k-mesh is 2×2 shifted for structures and 3×3 for energies, which are extrapolated from a Gaussian smearing of 0.2 eV. Each energy had a search for lower electronic states. rev-vdW-DF2's also tested for a magnet, and the other methods have spin only where it found one. Free molecules and solids were relaxed in rev-vdW-DF2 too, in cells and meshes of their own, and each method has one cutoff for them and the slab. Atoms count as bonded within 1.22 times the sum of their covalent radii plus 0.1 Å, and hollows of different stacking aren't told apart. Wavenumbers are with the slab held still, so by the reduced mass the stretch of a bond to one of its atoms is too low, by up to about half where that atom is much the lighter.", "search": "The learned potential PET-MAD relaxed 40 starts, which were made by docking it at random sites. It then tried 16 changes to the lowest. Another learned potential relaxed 48 more starts. DFT relaxed 3 of the proposed structures.", "known_errors": ["Against 9 binding energies of H, O and small molecules on Ru, Rh and Ir, derived from measurements, the mean absolute error was 0.33 eV (29% of the mean size) in rev-vdW-DF2, 0.49 (43%) in r²SCAN+rVV10, 0.33 (29%) in optB88-vdW and 0.29 (25%) in RPBE. In rev-vdW-DF2, all of them were too strong. RPBE's error is mostly that of NH₃ and two alkanes, which it binds too weakly or not at all. In rev-vdW-DF2, 7 differences between them of over 0.2 eV (0.61 on average) were 25% off, and 100% had the right sign. So rev-vdW-DF2 missed our pass mark (0.2 eV and 25%, with differences under 50% off and 85% right in sign). Trends between faces are barely tested. No measured case had a halogen, a precursor or a large ligand, or was on Mo or a compound.", "A random 75 early fragments were searched again, about three times as hard and from another seed. In rev-vdW-DF2 that found a state over 0.1 eV lower (3% of a mean formation energy) in 6 of them, by at most 0.8 eV. The larger ones among them had had about 50 to 65 starts on PET-MAD, where later ones have 112."], "adsorption_energy_eV": {"reaction": "CO(g) → CO*", "rev-vdW-DF2": -1.16, "r²SCAN+rVV10": -1.28, "optB88-vdW": -1.21, "RPBE": -0.84, "range": "0.44 eV, 39% of their mean size (0.12 eV without RPBE)", "signs": "agree"}, "formation_energy_eV": {"reaction": "CH4(g) + H2O(g) → CO* + 3 H2(g)", "rev-vdW-DF2": 1.59, "r²SCAN+rVV10": 1.79, "optB88-vdW": 1.42, "RPBE": 1.88, "range": "0.46 eV, 28% of their mean size (0.37 eV without RPBE)", "signs": "agree"}, "desorption": {"about": "Whole, by detailed balance with an ideal gas, assuming that every collision sticks with no barrier, on 15 sites a nm². It may react sooner. The adsorbate's atoms vibrate harmonically on a rigid slab, with imaginary modes and those under 50 cm⁻¹ raised to that, which understates the entropy of what is loosely bound.", "°C": [200, 300, 400], "rev-vdW-DF2_zero_point_change_on_adsorbing_eV": 0.05, "free_energy_of_adsorption_at_10_Pa_eV": {"rev-vdW-DF2": [-0.06, 0.16, 0.38], "r²SCAN+rVV10": [-0.18, 0.04, 0.26], "optB88-vdW": [-0.11, 0.11, 0.33], "RPBE": [0.26, 0.48, 0.7]}, "log10_rate_constant_per_s": {"rev-vdW-DF2": [3.6, 5.6, 7.0], "r²SCAN+rVV10": [2.3, 4.5, 6.0], "optB88-vdW": [3.0, 5.1, 6.5], "RPBE": [7.0, 8.4, 9.4], "range": [4.7, 3.9, 3.4], "range_without_RPBE": [1.3, 1.1, 1.0]}}, "in_rev-vdW-DF2": {"bonded": "C to 1 Hf", "bonds_to_the_slab_Å": {"C1–Hf(s)": [2.24]}, "own_bonds_Å": {"C1–O2": 1.16}, "bader_charge_e": -0.42, "bader_charges_e": {"C1": 0.7, "O2": -1.12}, "work_function_eV": {"clean": 2.87, "with_it": 3.24}, "d_band_centre_of_the_bonded_atoms_when_clean_eV": 1.44, "largest_move_of_a_slab_atom_Å": 0.12, "wavenumbers_cm-1": "35 39 295 338 339 1894", "poses_and_their_eV_above_it_on_the_structures_mesh": [["C to 2 Hf; O to 1 Hf", -0.04], ["C to 1 Hf", 0.0]], "structure_Å": "C1 0.00 0.00 2.22; O2 0.00 0.01 3.38; Hf(s) 0.00 -0.01 -0.02"}, "run_times": ["a search for a fragment's poses with the learned potential PET-MAD (82 atoms): 145 s on 16 vCPUs (Intel Xeon).", "relaxations with a learned potential, and not DFT (82 atoms): 7 s on one shared H100.", "rev-vdW-DF2 relaxation of a slab, 4 runs (80 to 82 atoms): 41 to 317 s each on 16 vCPUs (AMD EPYC, Intel Xeon).", "rev-vdW-DF2 single point on a slab, with a search for lower electronic states, 4 runs (80 to 82 atoms): 29 to 457 s each on 16 vCPUs (AMD EPYC).", "r²SCAN+rVV10 single point on a slab, with a search for lower electronic states, 2 runs (80 to 82 atoms): 399 to 509 s each on 16 vCPUs (Intel Xeon).", "optB88-vdW single point on a slab, with a search for lower electronic states, 2 runs (80 to 82 atoms): 74 to 164 s each on 16 vCPUs (Intel Xeon).", "RPBE single point on a slab, with a search for lower electronic states, 2 runs (80 to 82 atoms): 51 to 57 s each on 16 vCPUs (AMD EPYC).", "rev-vdW-DF2 force constants of an adsorbate by finite differences in the DFT code (82 atoms): 204 s on 16 vCPUs (AMD EPYC)."]}